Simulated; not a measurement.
{"formula": "Ag2HgSnSeS3", "space_group": "Cm", "property": "surface energy and band edges", "of": {"face": "(0 0 1)", "terminations": ["half a plane of Ag, with 2 S at 1.43 Å beneath it as cut", "half a plane of Ag, with Se at 1.49 Å beneath it as cut"]}, "method": {"name": "r²SCAN+rVV10 on a slab", "program": "dft"}, "notes": ["The cut leaves half of one plane on each side, and a face that ends in a whole plane can have very different values.", "The cut breaks 9.0 Ag–S (2.50 to 2.53 Å) and 3.0 Ag–Se (2.69 Å) bonds per nm², for the two new faces together.", "The slab's two sides differ, so its energy and stress are their means, and any pair of numbers is in the order of the terminations.", "The slab is bare and stoichiometric. A learned potential (PET-OMat) chose its cut.", "The values leave out spin–orbit coupling.", "The remaining notes are on the crystal's structure and ground state.", "r²SCAN+rVV10 puts Cu's and Ag's filled d levels too high, so such a compound's gap is typically 0.6 to 1.1 eV too narrow, and can close."], "caution": "Some of these results are doubtful; see the notes after them.", "structure": {"cell": {"a": 8.248, "b": 8.095, "c": 7.247, "beta": 124.25}, "sites": [["Ag", "4b", 0, 0.2255, 0], ["Hg", "2a", 0.467, 0, 0.4842], ["Sn", "2a", 0.9743, 0, 0.4834], ["Se", "2a", 0.3469, 0, 0.7519], ["S", "2a", 0.8492, 0, 0.7147], ["S", "4b", 0.3644, 0.2616, 0.2384]], "relaxed_in": "r²SCAN+rVV10", "starting_structure": "a calculated one from the Open Quantum Materials Database", "slab": {"atoms": 32, "thickness_A": 24.0, "surface_cell": {"a": 5.78, "b": 5.78, "gamma": 91.1}}}, "values": {"mean_surface_energy_J_per_m2": null, "ionisation_energy_eV": null, "electron_affinity_eV": null}, "ground_state": {"method": "r²SCAN+rVV10", "program": "dft", "energy_above_hull_meV_per_atom": 31, "magnetic_order": "none"}, "notes_on_the_results": {"notes": ["As cut, the slab seems to have an electric field inside, from a polar cut or from charge that passes between its sides, and it wasn't relaxed. Another termination of this face needn't have one. Such a field tilts a slab's levels, and makes its energy depend on its thickness. So its figures are unreliable, and none is given as a value."], "on_the_method": {"known_error": "None applies, since it gives no value."}}, "run_times": {"this_property": ["The learned potential PET-OMat, first guess at the structure, which DFT may not use (8 atoms): 9 s on 4 vCPUs (AMD EPYC).", "The learned potential PET-OMat, screening and relaxations of candidate slabs, 4 runs (at most 128 atoms): from 42 s (1 face) to 4.3 min (14 faces) on 16 vCPUs (AMD EPYC), summing to 8.0 min.", "r²SCAN+rVV10 single point, 14 runs: from 22 s (16 atoms, 84 k-points) to 4.6 min (64 atoms, 40 k-points, cell with vacuum) on 16 vCPUs (AMD EPYC), summing to 22 min.", "r²SCAN+rVV10 single point, 2 runs (8 atoms): 23 s (150 k-points) and 25 s (144 k-points) on 4 vCPUs (AMD EPYC).", "r²SCAN+rVV10 relaxation in a fixed cell, 4 runs (cell with vacuum): from 58 s (24 atoms, 16 k-points, 7 steps) to 2.7 min (64 atoms, 12 k-points, 6 steps) on 16 vCPUs (AMD EPYC), summing to 6.7 min.", "r²SCAN+rVV10 single point with band energies (64 atoms, 12 k-points, bands at 17 k-points, cell with vacuum): 2.4 min on 16 vCPUs (AMD EPYC).", "r²SCAN+rVV10 single point with band energies, 2 runs (8 atoms, bands at 1 k-point): 12 s (75 k-points) and 13 s (100 k-points) on 4 vCPUs (AMD EPYC).", "HSE06 single point with band energies, 2 runs (8 atoms, 75 k-points): 32 s (bands at 1 k-point) and 37 s (bands at 5 k-points) on 16 vCPUs (AMD EPYC).", "HSE06 single point, 2 runs: 54 s (8 atoms, 75 k-points) and 69 min (48 atoms, 6 k-points, cell with vacuum) on 16 vCPUs (AMD EPYC).", "Together these used 29 vCPU-hours.", "These runs were for 4 cuts of its faces together."]}}